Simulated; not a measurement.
{"formula": "Na2SbBr5", "space_group": "C2", "property": "orbital make-up of the electronic states", "method": {"name": "r²SCAN+rVV10, with Löwdin's projections of the states", "program": "our DFT code", "known_error": "In our tests on 61 crystals, our DFT code and VASP agreed within 0.05 eV on a centre and 1 point on a share nine times in ten, but another choice of orbitals often changes a share by 10 to 60% of itself, and typically moves a centre by 0.1 eV, or by 0.3 for an early metal's d and 0.7 for a metal's p."}, "notes": ["Our DFT code projects the states on free atoms' orbitals, made orthogonal by Löwdin's method, and our own script averages over energy, so counts and shares are approximate.", "A shell's centre is the mean energy of the middle 80% of its filled states, over all its element's atoms, and its marks are the means around their 10% and 90% points. Its count includes its share of the bonds, so a formally empty shell has one too.", "Energies are from the valence-band top, and states are counted down to −17 eV. A shell may have gaps between its marks, so its centre is a mean and needn't be a level. Weight in a distant band can pull a mark far out, and the centre too.", "The shares of the highest filled and the lowest empty state are means over any states that are degenerate with them. Those within 0.3 eV can differ, since a flatter band nearby can outweigh that state.", "The rest of the states lies in shells that aren't named, such as most elements' outer s, or in no orbital, as between the atoms. Most metals' empty p shells aren't projected on, so their neighbours' counts and shares take in part of that weight.", "These states are calculated without spin–orbit coupling, which would split Br 4p and Sb 5p.", "The remaining notes are on the crystal's structure and ground state.", "The gap of a halide in r²SCAN+rVV10 is typically 25 to 35% too narrow, by our tests."], "values": {"filled_shells": {"Sb 5s": {"electrons_per_atom": 1.9, "centre_eV": -7.71, "lower_mark_eV": -11.7, "upper_mark_eV": -0.4}, "Sb 5p": {"electrons_per_atom": 2.2, "centre_eV": null, "lower_mark_eV": null, "upper_mark_eV": -2.5}, "Br 4p": {"electrons_per_atom": 5.5, "centre_eV": -1.88, "lower_mark_eV": -3.7, "upper_mark_eV": -0.8}}, "shares_within_0.3_eV_of_the_valence_band_top_percent": {"Br 4p": 76, "Sb 5s": 18, "Sb 5p": 5, "the rest": 2}, "shares_within_0.3_eV_of_the_conduction_band_bottom_percent": {"Sb 5p": 64, "Br 4p": 24, "Sb 5s": 3, "the rest": 9}, "shares_of_the_highest_filled_state_percent": {"Br 4p": 75, "Sb 5s": 19, "Sb 5p": 5, "the rest": 1}, "shares_of_the_lowest_empty_state_percent": {"Sb 5p": 66, "Br 4p": 22, "Sb 5s": 2, "the rest": 10}}, "structure": {"cell": {"a": 13.133, "b": 5.863, "c": 9.066, "beta": 134.36}, "sites": [["Na", "4c", 0.1904, 0, 0.7846], ["Sb", "2a", 0, 0.0008, 0], ["Br", "2a", 0, 0.4519, 0], ["Br", "4c", 0.0921, 0.9968, 0.3819], ["Br", "4c", 0.2161, 0.5007, 0.8101]], "relaxed_in": "r²SCAN+rVV10", "starting_structure": "a calculated one from the Alexandria database"}, "ground_state": {"method": "r²SCAN+rVV10", "program": "our DFT code", "energy_above_hull_meV_per_atom": 50, "magnetic_order": "none"}, "notes_on_the_results": {"notes": ["Part of Sb 5p lies far down, among the s bands, which pull its lower mark down to −12.6 eV, and can pull its centre too, which comes out at −4.48 eV, so neither is given as a value."]}, "run_times": {"this_property": ["Our DFT code, r²SCAN+rVV10 single point with density of states (8 atoms, 5×5×5 k-mesh, 11×11×11 k-mesh for the density of states): 60 s on 16 vCPUs (Intel Xeon)."]}}